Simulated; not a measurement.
{"formula": "LuN", "space_group": "Fm-3m", "property": "the gap and the moments in a hybrid functional", "method": {"name": "a hybrid functional, starting from the crystal as relaxed in r²SCAN", "program": "dft", "settings": {"hybrid": "PBE0"}, "run_in": "PBE0", "as_run": ["The DFT code calculated the crystal as relaxed in r²SCAN, with no atom moved, in PBE0, which has 25% exact exchange at every range, with the rest of exchange and correlation from PBE."], "in_general": "Bands and any moments are made self-consistent in the hybrid from the ground state's magnetic order, with atoms held and without spin–orbit coupling. The less a crystal screens, the more exact exchange it needs. In our tests against 125 nonmagnetic solids' measured gaps, HSE06 was mostly nearer where PBE0 gave under 5 eV, which averaged 0.5 too wide. PBE0 was nearer above. Beyond 6.5 eV both fell short. The DFT code gives the levels and the moments, and our own scripts find the band edges among them."}, "notes": ["The DFT code calculated the crystal as relaxed in r²SCAN, with no atom moved, in PBE0, which has 25% exact exchange at every range, with the rest of exchange and correlation from PBE."], "values": {"band_gap_by_PBE0_in_eV": 1.49}, "structure": {"cell": {"a": 4.737}, "sites": [["Lu", "4a", 0, 0, 0], ["N", "4b", 0.5, 0.5, 0.5]], "relaxed_in": "r²SCAN", "starting_structure": "a measured one from the Crystallography Open Database"}, "notes_on_the_results": {"notes": ["Band gap (PBE0): 1.49 eV, indirect, from Γ to X. The least direct gap is 2.22 eV, at X. r²SCAN's own gap is 0.20 eV, and its least direct gap is 0.89 eV."]}, "run_times": {"this_calculation": ["PBE0 single point (2 atoms, 8×8×8 k-mesh): 3 s on 16 vCPUs (AMD EPYC).", "PBE0 single point with band energies (2 atoms, 8×8×8 k-mesh, bands at 3 k-points): 17 s on 16 vCPUs (Intel Xeon).", "Together these used 5.3 vCPU-minutes."]}}